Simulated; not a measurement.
{"formula": "Ba3(BO3)(PO4)", "space_group": "P6_3mc", "property": "Raman spectrum", "method": {"name": "harmonic modes at Γ, from force constants, Born charges and Raman tensors by perturbation theory in r²SCAN, with Placzek's formula for a powder's areas at 532 nm and 300 K, off resonance", "program": "The DFT code, with our own scripts for the modes, their symmetries and their areas", "known_error": "In our tests on 40 insulators, half of 110 measured Raman lines were met within 1.4%, and nine in ten within 7%; the line of largest area was the one that is measured strongest in 8 of 10 crystals (whose spectra we took from memory), and no efficiency was set against a measured one."}, "notes": ["Strongest means of largest area. Widths aren't calculated, and a narrow line may stand taller.", "Only a few kinds of bond are examined in naming a mode's motion, so it may also stretch others.", "The remaining notes are on the crystal's structure and ground state.", "The gap in r²SCAN is typically 20 to 30% too narrow, by our tests."], "caution": "Some of these results are doubtful; see the notes after them.", "structure": {"cell": {"a": 5.521, "c": 14.723}, "sites": [["Ba", "2a", 0, 0, 0], ["Ba", "2b", "1/3", "2/3", 0.1213], ["Ba", "2b", "1/3", "2/3", 0.8374], ["B", "2b", "1/3", "2/3", 0.4787], ["P", "2a", 0, 0, 0.2231], ["O", "2a", 0, 0, 0.3276], ["O", "6c", 0.1511, 0.8489, 0.6866], ["O", "6c", 0.4786, 0.5214, 0.478]], "relaxed_in": "r²SCAN", "starting_structure": "a calculated one from the Materials Project"}, "values": {"lines_allowed_by_symmetry": 32, "strongest_line_cm-1": 944, "strongest_line_percent_of_area": 28, "strongest_line_efficiency_1e-9_per_cm_per_sr": 36, "total_efficiency_1e-9_per_cm_per_sr": 130, "lines": [{"frequency_cm-1": 44, "symmetry": "E2", "area_percent_of_strongest": null, "kinetic_energy_and_motion": "Ba 76%, O 23%"}, {"frequency_cm-1": 49, "symmetry": "E1", "area_percent_of_strongest": null, "kinetic_energy_and_motion": "O 71%, Ba 27%; turns PO₄ groups"}, {"frequency_cm-1": 55, "symmetry": "E2", "area_percent_of_strongest": 12, "kinetic_energy_and_motion": "Ba 78%, O 18%"}, {"frequency_cm-1": 66, "symmetry": "E2", "area_percent_of_strongest": 3, "kinetic_energy_and_motion": "O 75%"}, {"frequency_cm-1": 91, "symmetry": "E1", "area_percent_of_strongest": 2, "kinetic_energy_and_motion": "Ba 78%, O 20%"}, {"frequency_cm-1": 99, "symmetry": "E1", "area_percent_of_strongest": 18, "kinetic_energy_and_motion": "Ba 61%, O 28%"}, {"frequency_cm-1": 107, "symmetry": "A1", "area_percent_of_strongest": 1, "kinetic_energy_and_motion": "Ba 92%"}, {"frequency_cm-1": 112, "symmetry": "E2", "area_percent_of_strongest": 3, "kinetic_energy_and_motion": "Ba 89%"}, {"frequency_cm-1": 123, "symmetry": "E2", "area_percent_of_strongest": "<1", "kinetic_energy_and_motion": "O 59%, Ba 26%"}, {"frequency_cm-1": 126, "symmetry": "E1", "area_percent_of_strongest": 10, "kinetic_energy_and_motion": "O 46%, Ba 43%"}, {"frequency_cm-1": 139, "symmetry": "A1", "area_percent_of_strongest": 7, "kinetic_energy_and_motion": "Ba 99%"}, {"frequency_cm-1": 174, "symmetry": "A1", "area_percent_of_strongest": 10, "kinetic_energy_and_motion": "O 51%, Ba 35%"}, {"frequency_cm-1": 176, "symmetry": "E2", "area_percent_of_strongest": "<1", "kinetic_energy_and_motion": "O 84%; turns BO₃ groups"}, {"frequency_cm-1": 177, "symmetry": "E1", "area_percent_of_strongest": 87, "kinetic_energy_and_motion": "O 85%; turns BO₃ groups"}, {"frequency_cm-1": 204, "symmetry": "E1", "area_percent_of_strongest": 21, "kinetic_energy_and_motion": "O 84%"}, {"frequency_cm-1": 205, "symmetry": "E2", "area_percent_of_strongest": "<1", "kinetic_energy_and_motion": "O 84%"}, {"frequency_cm-1": 223, "symmetry": "A1", "area_percent_of_strongest": "<1", "kinetic_energy_and_motion": "O 71%, P 15%; shifts BO₃ groups"}, {"frequency_cm-1": 400, "symmetry": "E2", "area_percent_of_strongest": 17, "kinetic_energy_and_motion": "O 100%; bends PO₄ groups"}, {"frequency_cm-1": 400, "symmetry": "E1", "area_percent_of_strongest": 25, "kinetic_energy_and_motion": "O 100%; bends PO₄ groups"}, {"frequency_cm-1": 548, "symmetry": "E2", "area_percent_of_strongest": 7, "kinetic_energy_and_motion": "O 75%, P 25%; bends PO₄ groups"}, {"frequency_cm-1": 548, "symmetry": "E1", "area_percent_of_strongest": 1, "kinetic_energy_and_motion": "O 75%, P 25%; bends PO₄ groups"}, {"frequency_cm-1": 573, "symmetry": "E1", "area_percent_of_strongest": 1, "kinetic_energy_and_motion": "O 92%; bends BO₃ groups"}, {"frequency_cm-1": 573, "symmetry": "E2", "area_percent_of_strongest": 5, "kinetic_energy_and_motion": "O 92%; bends BO₃ groups"}, {"frequency_cm-1": 590, "symmetry": "A1", "area_percent_of_strongest": 9, "kinetic_energy_and_motion": "O 73%, P 26%; bends PO₄ groups"}, {"frequency_cm-1": 750, "symmetry": "A1", "area_percent_of_strongest": "<1", "kinetic_energy_and_motion": "B 78%, O 22%; bends BO₃ groups"}, {"frequency_cm-1": 903, "symmetry": "A1", "area_percent_of_strongest": 10, "kinetic_energy_and_motion": "O 100%; stretches B–O symmetrically"}, {"frequency_cm-1": 944, "symmetry": "A1", "area_percent_of_strongest": 100, "kinetic_energy_and_motion": "O 100%; stretches P–O symmetrically"}, {"frequency_cm-1": 1031, "symmetry": "E1", "area_percent_of_strongest": 3, "kinetic_energy_and_motion": "O 56%, P 44%; stretches P–O antisymmetrically"}, {"frequency_cm-1": 1031, "symmetry": "E2", "area_percent_of_strongest": "<1", "kinetic_energy_and_motion": "O 56%, P 44%; stretches P–O antisymmetrically"}, {"frequency_cm-1": 1060, "symmetry": "A1", "area_percent_of_strongest": 5, "kinetic_energy_and_motion": "O 57%, P 42%; stretches P–O antisymmetrically"}, {"frequency_cm-1": 1196, "symmetry": "E2", "area_percent_of_strongest": "<1", "kinetic_energy_and_motion": "B 77%, O 23%; stretches B–O antisymmetrically"}, {"frequency_cm-1": 1196, "symmetry": "E1", "area_percent_of_strongest": "<1", "kinetic_energy_and_motion": "B 77%, O 23%; stretches B–O antisymmetrically"}], "optical_modes_by_where_symmetry_allows_them": {"Raman": "12E2", "Raman and infrared": "9A1 + 11E1", "neither Raman nor infrared": "2A2 + 10B1 + 2B2"}, "mean_electronic_permittivity": 2.99}, "ground_state": {"method": "r²SCAN", "program": "dft", "energy_above_hull_meV_per_atom": 29, "magnetic_order": "none"}, "notes_on_the_results": {"notes": ["Its lines under 50 cm⁻¹ aren't counted among the strongest, in the shares or in the efficiencies. They lie close to the laser's own line, and their areas go nearly as the inverse square of an unsure frequency. As calculated, and in percent of the strongest line above 50 cm⁻¹, those areas are 79 at 44 and 1 at 49 cm⁻¹.", "The line at 177 cm⁻¹ is 87% as strong as the strongest, so a small error could make them change places.", "In the vibration at 944 cm⁻¹, with the largest move of an atom taken as 0.1 Å, the first-order changes of length include +0.09 to +0.10 Å for P–O (1.54 Å long) and −0.10 to 0.00 Å for Ba–O (2.54 to 2.93 Å long, and changing most at 2.54).", "For the three strongest lines above 50 cm⁻¹, the sites with at least 15% of the kinetic energy are: O2 (75%) and O1 (25%) in the A1 line at 944 cm⁻¹; O3 (84%) in the E1 line at 177 cm⁻¹; O2 (75%) and O1 (25%) in the E1 line at 400 cm⁻¹. An element's sites are numbered in the structure's order.", "Polar modes are given at their transverse frequencies, with only the Raman area that is scattered within about 15 cm⁻¹ of those. Their longitudinal and oblique waves scatter at other frequencies, up to 1256 cm⁻¹, and are left out of the lines, the total and the shares.", "Its harmonic spectrum, by frozen waves, has a mode of 29i cm⁻¹ at M, so the crystal may distort at 0 K, and all of this is for the undistorted structure."]}, "run_times": {"this_property": ["r²SCAN DFPT Γ-point phonons, permittivity and Born charges with their ground state (24 atoms, 32 k-points, further k-points of its own for the field's response): 93 s on 16 vCPUs (AMD EPYC).", "r²SCAN DFPT Raman tensors and χ⁽²⁾ with their ground state (24 atoms, 18 k-points, 32-point k-mesh for the density and further k-points of its own for the field's response): 2.4 min on 16 vCPUs (AMD EPYC).", "Together these used 62 vCPU-minutes."]}}